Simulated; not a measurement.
{"formula": "CsCaPuBr6", "space_group": "P-31c", "property": "effective masses", "method": {"name": "r²SCAN+rVV10 without spin–orbit coupling or phonons, as the bare bands' conductivity masses, averaged over each edge's carriers at 300 K", "program": "The DFT code and BoltzTraP2 26.3.1"}, "notes": ["A carrier's mass is the harmonic mean over directions.", "The distance to the next band is the least at one k-point, among the states within 0.1 eV of the edge.", "The masses are averaged over magnetic domains.", "A density-of-states mass is that of one band with both spins which would hold as many carriers.", "The moments are held in their order, which a real crystal may have lost at 300 K. Another order, even of nearly the same energy, can halve or double a heavy mass.", "Values are capped at 50 mₑ. A heavier mass is only rough, and the interpolation's noise can make it far too light.", "In reality an actinide's 5f bands are much changed by spin–orbit coupling and by correlation, which are left out, so the figures for any edge that is made of them are only a rough guide.", "The remaining notes are on the crystal's structure and ground state.", "A partly filled 5f shell has several states in r²SCAN, and a calculation can end in one that is up to 0.1 eV per atom above the lowest, with another gap and another ranking of the magnetic orders.", "r²SCAN puts the filled 5f levels of plutonium too high and the empty ones too low, so the real gap may be much wider than r²SCAN's, as it was by 1.5 to 2 eV in our tests of three dioxides.", "With spin–orbit coupling a gap in r²SCAN+rVV10 is usually too narrow, so it needn't be nearer the real one than the gap without.", "r²SCAN+rVV10 can choose the wrong magnetic order, or give one to a crystal that really has none."], "caution": "Some of these results are doubtful; see the notes after them.", "values": {"electron_mass_mₑ": "over 50", "electron_masses_by_direction_mₑ": {"in the ab plane": 42, "along c": "over 50"}, "electron_density_of_states_mass_mₑ": 12, "effective_density_of_conduction_states_at_300_K_per_cm3": 1.1e+21, "conduction_bottom_at": "M", "distance_to_the_next_conduction_band_of_its_spin_eV": 0.0, "distance_to_the_conduction_bottom_of_the_other_spin_eV": 1.67, "hole_mass_mₑ": "over 50", "hole_masses_by_direction_mₑ": {"in the ab plane": "over 50", "along c": "over 50"}, "hole_density_of_states_mass_mₑ": 22, "effective_density_of_valence_states_at_300_K_per_cm3": 2.5e+21, "valence_top_at": "M", "distance_to_the_next_valence_band_of_its_spin_eV": 0.0, "distance_to_the_valence_top_of_the_other_spin_eV": 1.89}, "structure": {"cell": {"a": 7.544, "c": 14.911}, "sites": [["Cs", "2b", 0, 0, 0], ["Ca", "2c", "1/3", "2/3", 0.25], ["Pu", "2d", "2/3", "1/3", 0.25], ["Br", "12i", 0.0007, 0.3851, 0.6376]], "relaxed_in": "r²SCAN+rVV10", "starting_structure": "a calculated one from the Alexandria database"}, "ground_state": {"method": "r²SCAN+rVV10", "program": "dft", "energy_above_hull_meV_per_atom": 47, "magnetic_order": "ferromagnetic", "kind_of_order_is_decided_in_this_method": false}, "notes_on_the_results": {"notes": ["Electrons, whose edge lies at M: 41.8 mₑ in the ab plane and 450 along c, with a harmonic mean of 60. Their density-of-states mass, that of one band with both spins which would hold as many carriers as all their valleys do, is 12.3 mₑ. At the edge's own wavevector, the next band of its spin lies 0.01 eV higher. Among the states within 0.1 eV of the edge, that vertical distance falls to zero. The other spin's edge lies about 1.67 eV higher.", "The valence band comes within 0.02 eV of its top at M too.", "Holes, whose edge lies at M: 14000 mₑ in the ab plane and 19000 along c, with a harmonic mean of 15000. Their band comes within 0.02 eV of that edge at M, where the gap counts as direct. Their density-of-states mass, that of one band with both spins which would hold as many carriers as all their valleys do, is 21.8 mₑ. Two bands of one spin meet at the edge, to within 5 meV. The other spin's edge lies about 1.89 eV lower.", "HSE06 puts the valence top at Γ, so the holes' masses may differ from these.", "The gap of these bands, 1.09 eV, is well under HSE06's, 3.52, so their edges may be other states than the real ones, or have other shapes.", "The interpolation failed our checks on a uniform k-mesh of 96 points, so these masses are from one of 224, with any finer points near the band edges.", "The remaining notes are on the crystal's structure and ground state.", "The ground state's moments on plutonium are the spins alone, without the orbital moments that spin–orbit coupling brings. The real moments on plutonium, and their order, may be quite different, or they may vanish.", "The magnetic order is undecided, since the lowest states are too close to rank with confidence.", "A distortion to a lower symmetry strains the crystal by up to 0.7% and shifts atoms by up to 0.04 Å, which is averaged out in the structure that is given."], "on_the_method": {"known_error": "We have no test on magnets or on bands as narrow as its electrons' and holes', whose masses depend strongly on the functional, and whose real carriers often hop as small polarons."}}, "run_times": {"this_property": ["r²SCAN+rVV10 single point with band energies, 8 runs (18 atoms, 60 k-points, spin-polarised): from 5.1 min (bands at 152 k-points) to 13 min (bands at 320 k-points) on 16 vCPUs (Intel Xeon), summing to 59 min.", "BoltzTraP2, band interpolation and Boltzmann transport, 2 runs (18 atoms, 10 bands): 4 s (50 irreducible k-points) and 4 s (226 irreducible k-points) on 4 vCPUs (AMD EPYC).", "Together these used 16 vCPU-hours."]}}